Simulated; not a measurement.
{"formula": "LuCuS2", "space_group": "Pnma", "property": "effective masses", "method": {"name": "r²SCAN without spin–orbit coupling or phonons, as the bare bands' conductivity masses, averaged over each edge's carriers at 300 K", "program": "The DFT code and BoltzTraP2 26.3.1", "known_error": "In our tests against HSE06 with spin–orbit coupling, r²SCAN's mean masses were 8% off for the electrons of 12 semiconductors and 13% off for the holes of nine, which were mostly too light."}, "notes": ["A carrier's mass is the harmonic mean over directions.", "The distance to the next band is the least at one k-point, among the states within 0.1 eV of the edge.", "Coordinates of k are in the reciprocal axes of the conventional cell.", "The remaining notes are on the crystal's structure and ground state.", "r²SCAN puts Cu's and Ag's filled d levels too high, so such a compound's gap is typically 0.6 to 1.1 eV too narrow, and can close."], "structure": {"cell": {"a": 13.126, "b": 3.876, "c": 6.192}, "sites": [["Lu", "4c", 0.1342, 0.25, -0.001], ["Cu", "4c", 0.4539, 0.25, 0.117], ["S", "4c", 0.2937, 0.25, 0.2626], ["S", "4c", 0.4599, 0.25, 0.7407]], "relaxed_in": "r²SCAN", "starting_structure": "a measured one from the Crystallography Open Database"}, "values": {"electron_mass_mₑ": 0.7, "electron_masses_by_direction_mₑ": {"along b": 0.3, "along a": 2.2, "along c": 2.2}, "electron_density_of_states_mass_mₑ": 1.6, "effective_density_of_conduction_states_at_300_K_per_cm3": 5.2e+19, "conduction_bottom_at": "near k = (0, 0, 0.3)", "distance_to_the_next_conduction_band_eV": 0.0, "hole_mass_mₑ": 1.1, "hole_masses_by_direction_mₑ": {"along b": 0.82, "along c": 1.2, "along a": 1.8}, "hole_density_of_states_mass_mₑ": 1.1, "effective_density_of_valence_states_at_300_K_per_cm3": 3e+19, "valence_top_at": "Γ", "distance_to_the_next_valence_band_eV": 0.0}, "ground_state": {"method": "r²SCAN", "program": "dft", "energy_above_hull_meV_per_atom": 0, "magnetic_order": "none"}, "run_times": {"this_property": ["r²SCAN single point with band energies, 6 runs (16 atoms, 30 k-points): from 10 s (bands at 42 k-points) to 54 s (bands at 320 k-points) on 16 vCPUs (AMD EPYC), summing to 3.1 min.", "BoltzTraP2, band interpolation and Boltzmann transport (16 atoms, 7 bands, 717 irreducible k-points): 14 s on 4 vCPUs (Intel Xeon).", "Together these used 50 vCPU-minutes."]}}